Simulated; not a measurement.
{"formula": "C16H12Br2CuN4", "space_group": "P-1", "property": "refractive index and optical absorption", "method": {"name": "r²SCAN+rVV10 by independent particles, moved to HSE06's gap, without excitons, local fields, phonons or spin–orbit coupling", "program": "dft", "known_error": "We have no test on magnets, and in our tests on 54 other crystals with direct gaps over 1.2 eV, it missed the refractive index measured below the gap by 3% on average."}, "notes": ["The onsets share the error of HSE06's gap. In our tests on 44 magnetic insulators of 3d metals, HSE06 missed the measured gap, mostly an edge of absorption, by 0.7 eV on average, and was usually too wide.", "Coordinates of k are in the reciprocal axes of the conventional cell.", "The remaining notes are on the crystal's structure and ground state.", "r²SCAN binds monovalent Cu in halides too weakly against divalent Cu and the metal, by 0.3 to 0.5 eV for each Cu atom in our tests against measurement. So it makes the real CuCl, CuBr and CuI unstable, and halides with less Cu too stable.", "Without a U, the gap in r²SCAN+rVV10 of a compound with moments on an open d shell can be several times too narrow.", "r²SCAN+rVV10 can choose the wrong magnetic order, or give one to a crystal that really has none."], "caution": "Some of these results are doubtful; see the notes after them.", "structure": {"cell": {"a": 7.906, "b": 9.053, "c": 10.665, "alpha": 91.64, "beta": 94.15, "gamma": 96.57}, "sites": [["Cu", "2i", 0.2135, 0.2175, 0.2688], ["C", "2i", 0.0318, 0.7768, 0.1511], ["C", "2i", 0.0489, 0.9309, 0.1769], ["C", "2i", 0.1684, 0.76, 0.8512], ["C", "2i", 0.1717, 0.5978, 0.8328], ["C", "2i", 0.1715, 0.7022, 0.1811], ["C", "2i", 0.2326, 0.9991, 0.9112], ["C", "2i", 0.2495, 0.9484, 0.5788], ["C", "2i", 0.2685, 0.8005, 0.557], ["C", "2i", 0.2964, 0.8646, 0.913], ["C", "2i", 0.3253, 0.9317, 0.262], ["C", "2i", 0.3257, 0.7791, 0.2369], ["C", "2i", 0.3826, 0.1989, 0.6698], ["C", "2i", 0.3848, 0.0438, 0.6405], ["C", "2i", 0.4226, 0.7464, 0.596], ["C", "2i", 0.4669, 0.0215, 0.3237], ["C", "2i", 0.4788, 0.7156, 0.2717], ["N", "2i", 0.0337, 0.8272, 0.8131], ["N", "2i", 0.0742, 0.9743, 0.8504], ["N", "2i", 0.1901, 0.0034, 0.2316], ["N", "2i", 0.4478, 0.1667, 0.3454], ["H", "2i", 0.0862, 0.2799, 0.8942], ["H", "2i", 0.0992, 0.5558, 0.7456], ["H", "2i", 0.1153, 0.5407, 0.9116], ["H", "2i", 0.1313, 0.9922, 0.5493], ["H", "2i", 0.1656, 0.5834, 0.1617], ["H", "2i", 0.1657, 0.7234, 0.5116], ["H", "2i", 0.2829, 0.1093, 0.9486], ["H", "2i", 0.2687, 0.2493, 0.6409], ["H", "2i", 0.3035, 0.5726, 0.8344], ["H", "2i", 0.4195, 0.8398, 0.9516], ["H", "2i", 0.4411, 0.631, 0.5783], ["H", "2i", 0.4813, 0.5979, 0.251], ["Br", "2i", 0.1786, 0.4056, 0.4235], ["Br", "2i", 0.3339, 0.3518, 0.0831]], "relaxed_in": "r²SCAN+rVV10", "starting_structure": "a measured one from the Crystallography Open Database"}, "values": {"refractive_index_at_long_wavelengths": 1.89, "electronic_permittivity": 3.57, "refractive_index_at_589_nm": 1.96, "refractive_index_at_589_nm_by_polarisation": {"at 25° from c": 1.64, "at 12° from b": 2.07, "at 28° from a": 2.13}, "birefringence_at_long_wavelengths": 0.443, "birefringence_at_589_nm": 0.497, "abbe_number": 14, "onset_of_direct_absorption_at_1_per_μm_eV": 2.8, "onset_above_band_gap_eV": 0.0, "onset_of_direct_absorption_at_10_per_μm_eV": 4.3, "direct_absorption_at_589_nm_per_μm": 0, "efficiency_of_an_ideal_solar_cell_0.5_μm_thick_by_direct_absorption_percent": 4.4}, "ground_state": {"method": "r²SCAN+rVV10", "program": "dft", "energy_above_hull_meV_per_atom": 227, "magnetic_order": "antiferromagnetic"}, "notes_on_the_results": {"notes": ["Every transition is moved up by 1.71 eV, which makes the least direct gap 2.80 eV, as in HSE06. That is also its band gap.", "The transition across r²SCAN+rVV10's least direct gap, at the zone-boundary point k = (0.5, −0.5, 0), is weak: its Kane energy 2|p|²/m is 0.01 eV, as a mean over polarisations. The first transition at that point whose mean Kane energy is 1 eV or more lies 2.31 eV higher.", "Some polarisation reaches 1 per μm at 2.80 eV, and each has done so by 3.45 eV. But they don't all reach it at once until 3.77 eV.", "Up to 10 eV, the mean ε₂, smoothed by 0.1 eV, has peaks of 4.8 at 5.5 eV, 1.9 at 7.0 eV and 2.3 at 9.2 eV.", "Sunlight (AM1.5G) offers 3.1 mA/cm² above the band gap of 2.80 eV, of which a film 500 nm thick on a mirror, with no reflection at its front, absorbs 1.9. With only the radiative loss of a perfect absorber with that gap, a film's efficiency would be 4.4%. That is as uncertain as the absorption near the edge.", "The shift exceeds the gap that it corrects, so the strength of the absorption near the edge is uncertain. Where that absorption is strong, the index is uncertain too, even at long wavelengths. In a magnet one shift for all transitions is crude, and those within an ion's own shell, which colour many such crystals, are missing. Local fields, which are strong in a molecule or a molecular ion, would lower the index most along its bonds, and can halve the birefringence.", "The remaining notes are on the crystal's structure and ground state.", "Its volume ends 5% smaller than in the measured structure from which it began. The calculation leaves out thermal and zero-point expansion.", "The spins lie 7.2 Å or more apart and hardly couple, so they would be paramagnetic at all but the lowest temperatures."]}, "run_times": {"this_property": ["HSE06 single point with band energies (70 atoms, 12 k-points, bands at 6 k-points, spin-polarised): 4.9 min on 32 vCPUs (Intel Xeon).", "r²SCAN+rVV10 single point with independent-particle optics (70 atoms, 60 k-points, 306 bands, k·p interpolation between the k-points, spin-polarised): 4.8 min on 16 vCPUs (AMD EPYC).", "r²SCAN+rVV10 single point with independent-particle optics (70 atoms, 60 k-points, 1 k-point for the optics, 85 empty bands, spin-polarised): 3.5 min on 16 vCPUs (AMD EPYC).", "Together these used 4.8 vCPU-hours."]}}